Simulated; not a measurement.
{"title": "Pd dissolved in ZrC", "series": ["Guests in ZrC, between the sites", "Guests in ZrC, on the C site", "Guests in ZrC, on the Zr site", "Pd in conducting carbides, between the sites", "Pd in conducting carbides, on a metal's site", "Pd in conducting carbides, on a non-metal's site"], "method": "Plane-wave PAW DFT in our DFT code, in a neutral periodic cell of the ideal crystal, of fixed size, at 0 K, with no zero-point energy or spin–orbit coupling. The learned potentials PET-MAD-S 1.6 and PET-OMat-S 1.0 proposed starting structures, and give none of the values. r²SCAN relaxed them with quicker settings: a 2×2×2 k-mesh, a smearing of 0.2 eV, coarser grids, larger cores for a host's late metals, and plane waves that fade out around 390 eV. r²SCAN's energies are single points at those structures, on a 5×5×5 mesh (interpolated from a coarser one) with that cutoff at 390 eV and a search for lower electronic and magnetic states, and are extrapolated from a smearing of 0.1 eV to none. PBEsol, RPBE and optB86b-vdW gave single points on the coarse mesh, with spin only where r²SCAN has moments and with those structures stretched to each one's own lattice, and take r²SCAN's correction for the mesh.", "definitions": "A solution energy is that of putting one guest atom in the crystal, and is positive where that costs energy. The guest comes from face-centred cubic Pd. A removed host atom goes to a reservoir at either of two limits. Each is where the host meets that pure element (hexagonal close-packed Zr; diamond) or, if that comes first, where the other element's vacancies cost nothing. Each method has its own limits, which are named as in r²SCAN. These are outer bounds, which ignore antisites, the host's other compounds and any that the guest would form. A relaxation volume is by how much the defect would swell a free crystal, from the cell's pressure. The strain energy is roughly what that swelling would take off the solution energy, and hasn't been taken off. A route's highest saddle includes the making of any vacancy, and so is its activation energy in equilibrium, along its easiest direction. Routes and sites that aren't listed aren't compared, and may be lower.", "known_errors": "These solution energies haven't been checked against measurements. Interstitials' barriers in compounds haven't been checked against measurements. In compounds, activation energies were on average 51% off the measured ones, and 9 of 10 were too high. That misses our mark for the values. In tests, a final mesh 1.6 times as dense moved 9 solution energies by 0.03 eV on average (0.9% of their size, and 0.06 eV at most). Cells of twice the size moved 15 solution energies by 0.05 eV on average (1.4% of their size, and 0.19 eV at most). VASP in our DFT code's place moved 9 solution energies by 0.01 eV on average (0.3% of their size, and 0.03 eV at most).", "doubts": ["Some of these results are doubtful; see the notes after them."], "host": {"name": "ZrC", "structure": "rock salt", "space_group": "Fm-3m (225)", "r²SCAN lattice constants, Å": [4.712, 4.712, 4.712], "r²SCAN bulk modulus, GPa": 230, "supercell": "128 sites, at least 13.33 Å from their images", "formation energy, eV per atom": {"r²SCAN": -1.06, "PBEsol": -0.93, "RPBE": -0.92, "optB86b-vdW": -0.99}, "r²SCAN mean Bader charges, e": {"Zr": 2.0, "C": -2.0}, "r²SCAN chemical potentials, in eV from the pure elements'": {"Zr-rich (where C vacancies cost nothing)": {"Zr": -0.98, "C": -1.14}, "C-rich": {"Zr": -2.13, "C": 0.0}}}, "sites": {"on the Zr site": {"solution energy, eV": {"against pure Zr": {"r²SCAN": 5.56, "PBEsol": 5.38, "RPBE": 5.23, "optB86b-vdW": 5.36}, "Zr-rich (where C vacancies cost nothing)": {"r²SCAN": 4.58, "PBEsol": 4.48, "RPBE": 4.26, "optB86b-vdW": 4.57}, "C-rich": {"r²SCAN": 3.44, "PBEsol": 3.51, "RPBE": 3.39, "optB86b-vdW": 3.39}}, "agreement": "r²SCAN, PBEsol, RPBE and optB86b-vdW put its value against pure Zr from 5.23 to 5.56 eV, a spread of 6% of r²SCAN's value.", "in r²SCAN": {"guest's nearest atoms' distances, Å": {"C": [2.37, 2.37, 2.37, 2.37, 2.37, 2.37]}, "guest's Bader charge, e": 0.41, "guest's Bader volume, Å³": 14.8, "guest's moment, μB": 0.0, "relaxation volume, Å³": -3.9, "those distances in the perfect crystal, Å": {"C": [2.36, 2.36, 2.36, 2.36, 2.36, 2.36]}, "guest's distance from the site, Å": 0.0, "largest move of a host atom, Å": 0.02, "strain energy of the fixed cell, eV": 0.01, "atoms around the guest (x y z from it, Å)": "C -2.37 0.00 0.00; C 0.00 -2.37 0.00; C 0.00 0.00 2.37; C 0.00 0.00 -2.37; C 0.00 2.37 0.00; C 2.37 0.00 0.00; Zr -2.34 -2.34 0.00; Zr -2.34 0.00 2.34; Zr -2.34 2.34 0.00; Zr 0.00 -2.34 -2.34; Zr 0.00 -2.34 2.34; Zr -2.34 0.00 -2.34; Zr 2.34 -2.34 0.00; Zr 0.00 2.34 -2.34; Zr 0.00 2.34 2.34; Zr 2.34 0.00 -2.34; Zr 2.34 0.00 2.34; Zr 2.34 2.34 0.00"}}, "on the C site": {"solution energy, eV": {"against pure C": {"r²SCAN": 3.45, "PBEsol": 3.46, "RPBE": 3.36, "optB86b-vdW": 3.47}, "Zr-rich (where C vacancies cost nothing)": {"r²SCAN": 2.31, "PBEsol": 2.5, "RPBE": 2.48, "optB86b-vdW": 2.28}, "C-rich": {"r²SCAN": 3.45, "PBEsol": 3.46, "RPBE": 3.36, "optB86b-vdW": 3.47}}, "agreement": "r²SCAN, PBEsol, RPBE and optB86b-vdW put its value against pure C from 3.36 to 3.47 eV, a spread of 3% of r²SCAN's value.", "in r²SCAN": {"guest's nearest atoms' distances, Å": {"Zr": [2.56, 2.56, 2.56, 2.56, 2.56, 2.56]}, "guest's Bader charge, e": -1.24, "guest's Bader volume, Å³": 19.6, "guest's moment, μB": 0.0, "relaxation volume, Å³": 14.7, "those distances in the perfect crystal, Å": {"Zr": [2.36, 2.36, 2.36, 2.36, 2.36, 2.36]}, "guest's distance from the site, Å": 0.0, "largest move of a host atom, Å": 0.2, "strain energy of the fixed cell, eV": 0.09, "atoms around the guest (x y z from it, Å)": "Zr -2.56 0.00 0.00; Zr 0.00 0.00 -2.56; Zr 0.01 2.56 0.00; Zr 0.00 -2.56 0.00; Zr 0.01 0.00 2.56; Zr 2.56 0.00 0.00; C -2.36 0.00 -2.36; C -2.36 -2.36 0.00; C 0.01 -2.36 -2.36; C -2.36 2.36 0.00; C 0.00 2.36 2.37; C 2.37 2.36 0.00; C 0.00 2.36 -2.36; C -2.36 0.00 2.37; C 2.37 0.00 2.37; C 2.37 0.00 -2.36; C 0.00 -2.37 2.37; C 2.37 -2.37 0.00"}}, "added, as an interstitial": {"solution energy, eV": {"r²SCAN": 5.92, "PBEsol": 5.74, "RPBE": 5.67, "optB86b-vdW": 5.91}, "agreement": "r²SCAN, PBEsol, RPBE and optB86b-vdW put it from 5.67 to 5.92 eV, a spread of 4% of r²SCAN's value.", "in r²SCAN": {"form": "The guest is on a site of C, 0.1 Å from its centre. An atom of C (2.2 Å from the guest) lies off the sites, 1.5 Å from an atom of C.", "guest's nearest atoms' distances, Å": {"C": [2.18], "Zr": [2.57, 2.57, 2.57, 2.57, 2.62, 2.63]}, "guest's Bader charge, e": -0.99, "guest's Bader volume, Å³": 18.4, "guest's moment, μB": 0.0, "relaxation volume, Å³": 21.3, "atoms around the guest (x y z from it, Å)": "C -1.07 -1.07 1.58; Zr 0.02 2.57 -0.11; Zr -2.56 -0.05 -0.17; Zr 2.57 0.02 -0.11; Zr -0.05 -2.56 -0.17; Zr 0.25 0.24 2.60; Zr 0.00 0.00 -2.63; C -2.12 -0.19 2.18; C -0.18 -2.12 2.18; C -2.35 2.34 -0.10; C 2.35 -2.35 -0.10; C 0.02 2.43 2.28; C 2.43 0.02 2.28; C 2.37 2.37 -0.10; C -2.36 -0.01 -2.46; C -0.01 -2.36 -2.46; C 0.00 2.37 -2.47; C 2.37 0.00 -2.47; C -2.45 -2.45 -0.17", "strain energy of the fixed cell, eV": 0.19}}}, "compared": {"Zr-rich (where C vacancies cost nothing)": {"lowest of these sites": {"r²SCAN": "C site", "PBEsol": "C site", "RPBE": "C site", "optB86b-vdW": "C site"}, "each route's highest saddle over the guest on its lowest site, or in a pair with a vacancy where that lies lower, eV": {"as an interstitial": {"r²SCAN": 5.76, "PBEsol": 5.73, "RPBE": 5.48, "optB86b-vdW": 5.9}, "by Zr vacancies": {"r²SCAN": 11.75, "PBEsol": 11.47, "RPBE": 10.24, "optB86b-vdW": 12.0}, "by C vacancies": {"r²SCAN": 3.23, "PBEsol": 3.05, "RPBE": 2.93, "optB86b-vdW": 3.18}}, "such a pair's depth under the lowest site, with its vacancy paid for and with no clusters, eV": {"on C sites": {"r²SCAN": 0.14, "PBEsol": 0.19, "RPBE": 0.17, "optB86b-vdW": 0.17}}, "lowest of these routes": {"r²SCAN": "by C vacancies", "PBEsol": "by C vacancies", "RPBE": "by C vacancies", "optB86b-vdW": "by C vacancies"}}, "C-rich": {"lowest of these sites": {"r²SCAN": "Zr site", "PBEsol": "C site", "RPBE": "C site", "optB86b-vdW": "Zr site"}, "each route's highest saddle over the guest on its lowest site, eV": {"as an interstitial": {"r²SCAN": 4.48, "PBEsol": 4.57, "RPBE": 4.44, "optB86b-vdW": 4.63}, "by Zr vacancies": {"r²SCAN": 8.19, "PBEsol": 8.38, "RPBE": 7.44, "optB86b-vdW": 8.35}, "by C vacancies": {"r²SCAN": 4.25, "PBEsol": 3.83, "RPBE": 3.64, "optB86b-vdW": 4.28}}, "lowest of these routes": {"r²SCAN": "by C vacancies", "PBEsol": "by C vacancies", "RPBE": "by C vacancies", "optB86b-vdW": "by C vacancies"}}}, "notes_on_the_results": {"doubts": ["The route by Zr vacancies has doubts, which its own record lists."]}, "run_times": ["r²SCAN relaxation of the perfect supercell, in our DFT code (128 atoms): 56 s on 16 vCPUs (AMD EPYC).", "r²SCAN single points at the full cutoff, on the fine mesh with a search for lower electronic states, and on the coarse mesh, in our DFT code (128 atoms): 667 s on 16 vCPUs (AMD EPYC).", "single points in PBEsol, RPBE, optB86b-vdW, in our DFT code (128 atoms): 83 s on 8 vCPUs (AMD EPYC).", "relaxations of a reference crystal or molecule in each functional, in our DFT code, 8 runs (1 to 8 atoms): 4 to 13 s each on 8 vCPUs (AMD EPYC, Intel Xeon).", "a search for single sites' forms with the learned potential PET-OMat-S 1.0, which only proposes structures, 2 runs (128 atoms): 62 to 91 s each on 4 vCPUs (AMD EPYC).", "r²SCAN relaxations of one site, in our DFT code, 2 runs (128 atoms): 88 to 92 s each on 8 vCPUs (AMD EPYC 9755).", "r²SCAN single points at the full cutoff, on the fine mesh with a search for lower electronic states, and on the coarse mesh, in our DFT code, 5 runs (128 to 129 atoms): 27 to 45 s each on one H100.", "single points in PBEsol, RPBE, optB86b-vdW, in our DFT code, 3 runs (128 to 129 atoms): 10 to 18 s each on one H100.", "a search for forms and paths with the learned potential PET-OMat-S 1.0, which only proposes structures (129 atoms): 819 s on 8 vCPUs (Intel Xeon).", "a stretch of the search for the lowest path, which is many r²SCAN relaxations and elastic bands, in our DFT code (129 atoms): 171 s on one H100."]}